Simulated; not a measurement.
{"property": "formation energy and charge levels of a defect in a 2D semiconductor or insulator", "host": "monolayer MoSe₂ (2H)", "formula": "MoSe2", "defect": "an adatom of Ni", "symbol": "Ni_ad", "series": ["Adatoms on monolayer MoSe₂, with what is put in changing", "Monolayers with Ni as an adatom, with the host changing"], "method": "Plane-wave PAW DFT in our DFT code, on a free-standing monolayer that repeats only in its plane, with no symmetry and no vibrations. r²SCAN+rVV10 made 104 rough relaxations in a cell of 48 sites at one k-point, from different sites, remade bonds, random moves and net spins, and from the lowest neutral shapes among 120 relaxations in the learned potential PET-MAD and in another. r²SCAN+rVV10 relaxed the lowest few at each charge in the main cell of 108 sites at Γ, and HSE06, which has no dispersion here, relaxed the lowest few of those, and each charge's shape at the next. r²SCAN+rVV10 also tried HSE06's lowest. rev-vdW-DF2 relaxed only r²SCAN+rVV10's lowest, or failing that HSE06's. Each of these three functionals has its own lattice, which is held. Forces were brought under 0.025 eV/Å. The charges from −2 to +2 were tried. The screened hybrid is a single point on HSE06's structure. It is r²SCAN with a share of exact exchange that follows the sheet's calculated screening, from 6% at short range to 100% at long range. Spin–orbit coupling is only in the values that name it, which are single points with any moment along the normal. Each listed charge's lowest state in the main cell was tested by our DFT code's search for lower electronic states. A charged cell is corrected to a lone defect by our own form of the dielectric-slab correction (after Komsa and others, Phys. Rev. X 4, 031044), with r²SCAN+rVV10's static polarisabilities and the far atoms' potentials. The large cell has 243 sites.", "lab_check_and_known_error": "This kind missed its lab check for levels, sites and ionisation energies, and passed it for the type of doping. The levels were measured by tunnelling in Mo and W dichalcogenides on substrates, while these sheets are free, and are themselves uncertain by 0.1 to 0.35 eV. With spin–orbit shifts added, HSE06's one-electron levels missed 21 measured depths by 0.30 eV on average (14% of the gap, against a mark of 10%), mostly by being shallower, and ordered 87% of clearly different pairs rightly. Its charge transition levels missed 12 by 0.29 eV (15%), the screened hybrid's by 0.27 (14%), and both ordered only 55% rightly. HSE06 had the measured type of doping in 24 of 26 cases, and the site, shape or spin in 10 of 14, some of them measured on thicker crystals, and two hosts' ionisation energies missed by 3% on average. Before doubtful measurements were set aside those were 25 of 29, 10 of 15 and, for three hosts, 6%. No formation energy was checked against a measurement. In r²SCAN+rVV10, and mostly in Mo and W dichalcogenides, a cell about twice as large moved formation energies and levels by 0.02 eV on average (under 1% of the mean energy or gap), though a shallow carrier's can move by 0.2. In that functional VASP repeated 49 formation energies to 0.02 eV on average (0.7% of their mean size), and 99 levels to under 0.01 eV (0.3% of the gap). In 59 cases from across this kind, a search with three times the starts found an HSE06 state that was over 0.1 eV lower (4% of a typical gap) at 10 of 195 charges, by up to 0.85 eV, though at none in a Mo or W dichalcogenide.", "definitions": "A defect counts as named while its guests stay near their sites and no other atom leaves its own by most of a bond. Other defects of the same atoms, such as swaps, weren't searched in full. Charge transition levels are thermodynamic, between the lowest shapes and spins found at each charge, and include the weakly screened energy of charging a sheet in vacuum. Of the band gaps, only the screened hybrid's and G₀W₀'s have that energy too, so a level just beyond another method's edge (a negative depth) can be inside a free sheet's gap. The screened hybrid's depths can be a few tenths of an eV too large, as its gap is mostly wider than G₀W₀'s and lacks spin–orbit coupling. A substrate or a dielectric would narrow the gap, and make donors and acceptors shallower. A carrier spreads over the cell if its mean weight on the outer half of the atoms is over 60% of that on all. A charge that is only such a carrier isn't counted, and a method that doesn't hold a charge has no value for its levels. A defect that is positive at mid-gap acts as a donor, and one that is negative as an acceptor, while a neutral one may still be a deep trap. There two charges are given where a level lies within 0.1 eV, and a neutral defect's spread carrier counts as given up. The screening length is 2π times the in-plane polarisability. One-electron levels are Kohn–Sham eigenvalues above that method's valence band, aligned by the far atoms with no charge correction. They're among the ten bands on either side of the last filled one, less those that spread over the cell. Without spin or spin–orbit coupling each holds two electrons. HSE06's solid reservoirs have r²SCAN+rVV10's cells, which are scaled to its own minimum unless they hold layers, chains or molecules. In a limit that is rich in one of the host's elements, the monolayer sets the other's, and no further compound is considered. A method in which the monolayer is unstable against its elements has no such limits. Heights count from the bent sheet, and nearest atoms are in Å from the defect's middle, with z along the normal. Moments are Hirshfeld's. A small v is a vacancy.", "notes": ["The functionals differ over magnetic metals, and HSE06 suits them least, so formation energies from metallic Ni are less sure, though the levels don't rest on that. In HSE06, r²SCAN+rVV10 and rev-vdW-DF2 that metal has 0.9, 0.7 and 0.6 μB, and a cohesion of 3.4, 4.8 and 4.9 eV an atom.", "At the charge +2, HSE06 didn't hold a further hole at the defect.", "At the charge -1, r²SCAN+rVV10 didn't hold a further electron at the defect, though a run held it with the same atoms as another defect.", "At the charge -2, r²SCAN+rVV10 didn't hold a further electron at the defect, though a run held it with the same atoms as another defect."], "host_values": {"lattice_constants_Å": {"HSE06": [3.281], "r²SCAN+rVV10": [3.304], "rev-vdW-DF2": [3.304]}, "bonds_in_HSE06_Å": {"Mo–Se": [2.51]}, "band_gap_eV": {"HSE06": 1.98, "screened hybrid": 2.44, "r²SCAN+rVV10": 1.57, "rev-vdW-DF2": 1.49, "r²SCAN+rVV10 with spin–orbit coupling": 1.46, "G₀W₀ from r²SCAN, on HSE06's structure": 2.18}, "valence_band_from_the_vacuum_eV": {"HSE06": -5.72, "screened hybrid": -5.99, "r²SCAN+rVV10": -5.58, "rev-vdW-DF2": -5.53, "r²SCAN+rVV10 with spin–orbit coupling": -5.48}, "static_screening_length_in_r²SCAN+rVV10_Å": 49.5, "carriers_trapped_by_the_perfect_sheet": {"about": "In the same cells and methods, the sheet with no defect was searched for a pair of holes or of electrons that traps itself, from joined atoms and broken bonds, and in HSE06 for a single carrier, from a few distortions. A positive depth means that they are lower trapped than in the band, and a negative one that the state is metastable. No barrier to trapping was calculated, and none of this was checked against a measurement.", "states": [{"carriers": "an electron", "structure_in_HSE06": "No bond is made or broken. The largest moment is 0.53 μB, on Mo.", "transition": "(0/-1)", "below_the_conduction_band_eV": {"HSE06": -0.29, "screened hybrid": -0.07}}]}, "formation_energy_eV_per_formula_unit": {"HSE06": -2.31, "r²SCAN+rVV10": -2.05, "rev-vdW-DF2": -1.85}}, "formation_energy_when_neutral_eV": {"from fcc Ni": {"HSE06": 1.83, "r²SCAN+rVV10": 2.0, "rev-vdW-DF2": 1.86, "r²SCAN+rVV10 in the large cell": 2.0}}, "energy_released_as_the_free_neutral_atom_joins_the_sheet_eV": {"HSE06": 1.53, "r²SCAN+rVV10": 2.85, "rev-vdW-DF2": 3.02, "r²SCAN+rVV10 in the large cell": 2.85}, "charge_with_the_Fermi_level_at_mid_gap": {"HSE06": "0", "screened hybrid": "0", "r²SCAN+rVV10": "0", "rev-vdW-DF2": "0"}, "charges_stable_within_the_gap": {"HSE06": [1, 0], "screened hybrid": [1, 0]}, "charge_transition_levels": [{"transition": "(+1/0)", "from_the_vacuum_eV": {"HSE06": -4.93, "screened hybrid": -5.46, "r²SCAN+rVV10": -5.62, "rev-vdW-DF2": -5.78, "r²SCAN+rVV10 with spin–orbit coupling": -5.62, "r²SCAN+rVV10 in the large cell": -5.62}, "above_the_valence_band_eV": {"HSE06": 0.79, "screened hybrid": 0.53, "r²SCAN+rVV10": -0.04, "rev-vdW-DF2": -0.25, "r²SCAN+rVV10 with spin–orbit coupling": -0.13, "r²SCAN+rVV10 in the large cell": -0.04}, "below_the_conduction_band_eV": {"HSE06": 1.18, "screened hybrid": 1.91, "r²SCAN+rVV10": 1.61, "rev-vdW-DF2": 1.74, "r²SCAN+rVV10 with spin–orbit coupling": 1.6, "r²SCAN+rVV10 in the large cell": 1.61}}], "agreement_of_the_methods": "HSE06, r²SCAN+rVV10 and rev-vdW-DF2 agree on the sign of the formation energy from the elements, and span 0.17 eV, or 8% of the largest. HSE06, screened hybrid, r²SCAN+rVV10 and rev-vdW-DF2 agree on its charge at mid-gap. From the vacuum, the 4 functionals' (+1/0) levels span 0.85 eV, or 43% of HSE06's gap.", "states": [{"charge": 1, "method": "HSE06", "net_spin_μB": 1, "structure": "One Ni lies 1.26 Å beyond the sheet's outer plane of atoms, in line with a site of Mo along the normal, with 3 Se at 2.34 (×2) and 2.36 Å and 1 Mo at 2.86 Å.", "largest_moments_μB": ["Ni 0.95", "Mo 0.05"], "Bader_charges_e": ["Ni +0.52"], "one_electron_levels_in_the_gap_eV": {"HSE06": ["1.76: up, empty, 52% on Mo, 27% on Se, 22% on Ni", "1.83: down, empty, 57% on Mo, 25% on Se, 17% on Ni", "1.86: down, empty, 44% on Mo, 28% on Ni, 28% on Se"], "r²SCAN+rVV10 with spin–orbit coupling": ["0.30: empty", "1.26: empty", "1.35: empty"]}, "charge_correction_eV": 0.8, "nearest_atoms": ["Ni 0.00 0.00 2.96", "Se -1.70 -1.03 1.72", "Se 0.04 1.98 1.72", "Se 1.75 -1.01 1.73", "Mo 0.03 -0.02 0.09"], "next_states_found": [{"higher_by_eV": {"HSE06": 0.31}, "net_spin_μB": 1, "structure": "One Ni lies 1.53 Å beyond the sheet's outer plane of atoms, in a hollow, with 3 Se at 2.44 Å."}]}, {"charge": 0, "method": "HSE06", "net_spin_μB": 0, "structure": "One Ni lies 0.99 Å beyond the sheet's outer plane of atoms, in line with a site of Mo along the normal, with 3 Se at 2.22 Å and 1 Mo at 2.59 Å.", "Bader_charges_e": ["Ni +0.16"], "one_electron_levels_in_the_gap_eV": {"HSE06": ["0.01: filled, 37% on Mo, 36% on Ni, 27% on Se"], "r²SCAN+rVV10 with spin–orbit coupling": ["0.01 (×2): filled", "0.07 (×4): filled"]}, "nearest_atoms": ["Ni 0.00 0.00 2.69", "Se 0.00 2.01 1.75", "Se 1.74 -1.01 1.75", "Se -1.74 -1.01 1.76", "Mo 0.00 0.00 0.10"], "next_states_found": [{"higher_by_eV": {"HSE06": 0.44}, "net_spin_μB": 2, "structure": "One Ni lies 1.32 Å beyond the sheet's outer plane of atoms, in line with a site of Mo along the normal, with 3 Se at 2.35 (×2) and 2.38 Å and 1 Mo at 2.93 Å."}]}], "lowest_neutral_shapes_of_the_search": [{"method": "r²SCAN+rVV10, roughly, in the small cell", "above_the_lowest_eV": 0.0, "net_spin_μB": 0, "structure": "One Ni lies 0.95 Å beyond the sheet's outer plane of atoms, in line with a site of Mo along the normal, with 3 Se at 2.21 Å and 1 Mo at 2.58 Å."}, {"method": "r²SCAN+rVV10, roughly, in the small cell", "above_the_lowest_eV": 0.36, "net_spin_μB": 0, "structure": "One Ni lies 0.38 Å beyond the sheet's outer plane of atoms, in a hollow, with 3 Se at 2.14 Å and 3 Mo at 2.77 Å."}, {"method": "r²SCAN+rVV10, roughly, in the small cell", "above_the_lowest_eV": 1.13, "net_spin_μB": 2, "structure": "One Ni lies 1.63 Å from the sheet's middle plane, in a hollow, with 3 Se at 2.14 and 2.17 (×2) Å and 3 Mo at 2.60 (×2) and 2.62 Å."}, {"method": "r²SCAN+rVV10, roughly, in the small cell", "above_the_lowest_eV": 1.85, "net_spin_μB": 0, "structure": "One Ni lies 2.04 Å beyond the sheet's outer plane of atoms, in line with a site of Se along the normal, with 1 Se at 2.07 Å."}], "run_times": ["r²SCAN+rVV10 single point in our DFT code (48 atoms): 16 s on 4 vCPUs (AMD EPYC).", "r²SCAN+rVV10 rough relaxations of the search, up to eight in turn, in our DFT code, 20 runs (49 atoms): 117 to 6,233 s each on 4 vCPUs (AMD EPYC, Intel Xeon).", "relaxations with a learned potential, and not DFT (49 atoms): 16 s on one shared H100.", "relaxations with the learned potential PET-MAD, and not DFT (49 atoms): 76 s on 16 vCPUs (AMD EPYC).", "r²SCAN+rVV10 single point in our DFT code, 4 runs (108 to 109 atoms): 37 to 116 s each on 16 vCPUs (AMD EPYC).", "r²SCAN+rVV10 relaxation in our DFT code, 13 runs (109 atoms): 43 to 450 s each on 16 vCPUs (AMD EPYC, Intel Xeon).", "HSE06 single point in our DFT code (108 atoms): 18 s on one H200.", "HSE06 relaxation in our DFT code (109 atoms): 26 s on one H100.", "HSE06 relaxation in our DFT code, 6 runs (109 atoms): 12 to 50 s each on one H200.", "HSE06 search for a lower electronic state in our DFT code, 2 runs (109 atoms): 81 to 83 s each on one H200.", "r²SCAN+rVV10 search for a lower electronic state in our DFT code, 2 runs (109 atoms): 360 to 439 s each on 16 vCPUs (AMD EPYC).", "screened hybrid single point in our DFT code (108 atoms): 23 s on one H200.", "screened hybrid single point with a search for a lower electronic state in our DFT code, 2 runs (109 atoms): 41 to 184 s each on one H200.", "rev-vdW-DF2 single point in our DFT code (108 atoms): 30 s on 16 vCPUs (AMD EPYC).", "rev-vdW-DF2 relaxation with a search for a lower electronic state in our DFT code, 2 runs (109 atoms): 60 to 246 s each on 16 vCPUs (AMD EPYC).", "r²SCAN+rVV10 spin–orbit single point in our DFT code (108 atoms): 14 s on one H200.", "r²SCAN+rVV10 spin–orbit single point with a search for a lower electronic state in our DFT code, 2 runs (109 atoms): 22 to 62 s each on one H200.", "r²SCAN+rVV10 single point in our DFT code (243 atoms): 17 s on one H200.", "r²SCAN+rVV10 relaxation in our DFT code, 2 runs (244 atoms): 14 to 32 s each on one H200."]}